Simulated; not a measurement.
{"formula": "ZrV3O9", "space_group": "Cc", "property": "surface energy and band edges", "of": {"face": "(1 1 1)", "terminations": ["O, with half a plane of O at 0.39 Å and O at 1.53 Å beneath it as cut", "O, with O at 0.19 Å, half a plane of O at 0.41 Å and O at 1.52 Å beneath it as cut"]}, "method": {"name": "r²SCAN+U (U = 1 eV on V) on a slab", "program": "dft"}, "notes": ["The cut isn't flat, but goes round some atoms.", "The cut breaks 3.9 Zr–O (2.07 to 2.12 Å) and 1.0 V–O (1.81 Å) bonds per nm², for the two new faces together.", "The slab's two sides differ, so its energy and stress are their means, and any pair of numbers is in the order of the terminations.", "In the slab, the orbitals that have a U started from the crystal's own filling. The free atoms were slightly shaken. The outer ions' other fillings weren't searched, and one may lie lower.", "The slab is bare and stoichiometric. A learned potential (PET-OMat) chose its cut and starting positions, from which r²SCAN+U relaxed it, with its middle held.", "The remaining notes are on the crystal's structure and ground state.", "r²SCAN+U can choose the wrong magnetic order, or give one to a crystal that really has none.", "A U can give moments to a compound with one d electron that really has none, as it does the metal SrVO₃, and VO₂, whose ions really pair."], "caution": "Some of these results are doubtful; see the notes after them.", "structure": {"cell": {"a": 14.614, "b": 7.177, "c": 10.494, "beta": 126.59}, "sites": [["Zr", "4a", 0, 0.2435, 0], ["V", "4a", 0.129, 0.4064, 0.8186], ["V", "4a", 0.2542, 0.0427, 0.7554], ["V", "4a", 0.3637, 0.3983, 0.6741], ["O", "4a", 0.0266, 0.3528, 0.8423], ["O", "4a", 0.0914, 0.4563, 0.1613], ["O", "4a", 0.145, 0.0805, 0.1013], ["O", "4a", 0.2009, 0.1934, 0.822], ["O", "4a", 0.2461, 0.4896, 0.5034], ["O", "4a", 0.3241, 0.1718, 0.6957], ["O", "4a", 0.3489, 0.1059, 0.3998], ["O", "4a", 0.4028, 0.4698, 0.3316], ["O", "4a", 0.4698, 0.3779, 0.655]], "relaxed_in": "r²SCAN+U (U = 1 eV on V)", "starting_structure": "a calculated one from the Alexandria database", "slab": {"atoms": 78, "thickness_A": 13.1, "surface_cell": {"a": 8.14, "b": 12.71, "gamma": 78.9}}}, "values": {"mean_surface_energy_J_per_m2": null, "ionisation_energy_eV": null, "electron_affinity_eV": null}, "ground_state": {"method": "r²SCAN+U", "program": "dft", "energy_above_hull_meV_per_atom": 50, "magnetic_order": "ferromagnetic", "kind_of_order_is_decided_in_this_method": false}, "notes_on_the_results": {"notes": ["Those differ slightly, which adds to the error of any difference between the runs, and can by itself fail a check.", "The slab, or the cell that it's set against, may not have kept the crystal's state of spins and orbitals, since the slab has under a quarter of that cell's gap. So its figures are unreliable, and none is given as a value.", "The remaining notes are on the crystal's structure and ground state.", "The magnetic order is undecided, since the lowest states are too close to rank with confidence."], "on_the_method": {"known_error": "None applies, since it gives no value."}}, "run_times": {"this_property": ["The learned potential PET-OMat, first guess at the structure, which DFT may not use (26 atoms): 19 s on 4 vCPUs (AMD EPYC).", "The learned potential PET-OMat, screening and relaxations of candidate slabs, 5 runs: from 90 s (at most 96 atoms, 1 face) to 6.9 min (at most 96 atoms, 12 faces) on 16 vCPUs, summing to 17 min.", "r²SCAN+U single point, 2 runs (130 atoms, spin-polarised, cell with vacuum): 12 min (12 k-points) and 30 min (35 k-points) on 32 vCPUs (AMD EPYC).", "r²SCAN+U single point, 18 runs (spin-polarised): from 29 s (52 atoms, 4 k-points, cell with vacuum) to 19 min (78 atoms, 42 k-points, cell with vacuum) on 16 vCPUs (AMD EPYC), summing to 1.7 h.", "r²SCAN+U relaxation in a fixed cell, 8 runs (spin-polarised): from 2.5 min (26 atoms, 96 k-points, 8 steps) to 8.3 min (52 atoms, 9 k-points, cell with vacuum, 18 steps) on 16 vCPUs (AMD EPYC), summing to 41 min.", "r²SCAN+U single point with band energies, 2 runs (spin-polarised): 23 s (26 atoms, 45 k-points, bands at 1 k-point) and 5.0 min (78 atoms, 16 k-points, bands at 17 k-points, cell with vacuum) on 16 vCPUs (AMD EPYC).", "r²SCAN+U single point with band energies (26 atoms, 18 k-points, bands at 1 k-point, spin-polarised): 32 s on 4 vCPUs (AMD EPYC).", "HSE06 single point with band energies (26 atoms, 18 k-points, bands at 2 k-points, spin-polarised): 75 s on 16 vCPUs (AMD EPYC).", "HSE06 single point (52 atoms, 4 k-points, spin-polarised, cell with vacuum): 77 min on 16 vCPUs (AMD EPYC).", "r²SCAN+U single point (78 atoms, 12 k-points, spin-polarised, cell with vacuum): 34 min on 16 vCPUs (AMD EPYC).", "Together these used 97 vCPU-hours.", "These runs were for 5 cuts of its faces together."]}}